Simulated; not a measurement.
{"formula": "Al17O21N3", "space_group": "P1", "property": "point defect", "of": {"defect": "N on O's site", "site": ["O", "1a", 0.1456, 0.904, 0.1723]}, "method": {"name": "HSE06 supercell at one k-point, with the atoms held where r²SCAN left them after a search in PBEsol, and corrected for its size", "program": "VASP 6.6.1, with our DFT code for the band gap and the permittivities, and pydefect 0.10.1 for the correction", "known_error": "This sort of defect wasn't checked systematically, but donors' levels deeper than 0.1 eV were 0.3 eV from measured ones on average, and anion vacancies' 0.5 eV; it binds localised holes less deeply than our study in r²SCAN, by up to 2 eV in the widest gaps."}, "notes": ["Charges from +3 to −1 were calculated, in a supercell of 82 atoms whose images lie 9.6 Å apart. There, at one mean-value k-point, away from Γ, VASP relaxed 17 defect structures with PBEsol, and then, with r²SCAN, the best at each charge that the defect held. A relaxation stops, often at its first step in the second functional, once it is predicted to gain under 4 meV more in the first or 8 meV in the second, and that gain is counted. One that runs out of steps may have up to 50 meV left. The size correction (after Kumagai and Oba) uses a static permittivity of 8.9 to 9.5 by axis. Of three sites it is on the one that is lowest at a charge of −1, by 0.23 and 1.25 eV in PBEsol. Its other charges were started only there, and on another site its levels may differ. Of the 21 sites that O has, only three were calculated.", "Only the nearest neighbours are listed, so longer bonds may be left out.", "The remaining notes are on the crystal's structure and ground state.", "The gap in r²SCAN is typically 20 to 30% too narrow, by our tests."], "caution": "Some of these results are doubtful; see the notes after them.", "structure": {"cell": {"a": 5.656, "b": 7.923, "c": 9.643, "alpha": 66.24, "beta": 73, "gamma": 89.6}, "sites": [["Al", "1a", 0, 0, 0], ["Al", "1a", 0.0035, 0.9971, 0.5058], ["Al", "1a", 0.0824, 0.7012, 0.8335], ["Al", "1a", 0.1705, 0.1707, 0.6706], ["Al", "1a", 0.1809, 0.6571, 0.1637], ["Al", "1a", 0.2632, 0.6252, 0.5082], ["Al", "1a", 0.3358, 0.3366, 0.8489], ["Al", "1a", 0.3517, 0.3309, 0.3306], ["Al", "1a", 0.419, 0.0327, 0.1677], ["Al", "1a", 0.5026, 0.9963, 0.5072], ["Al", "1a", 0.5951, 0.9652, 0.8413], ["Al", "1a", 0.6521, 0.6619, 0.6833], ["Al", "1a", 0.6692, 0.6589, 0.1627], ["Al", "1a", 0.744, 0.3687, 0.505], ["Al", "1a", 0.8243, 0.3295, 0.8465], ["Al", "1a", 0.8287, 0.8228, 0.3447], ["Al", "1a", 0.9233, 0.294, 0.1779], ["O", "1a", 0.0096, 0.2475, 0.0021], ["O", "1a", 0.0145, 0.2391, 0.5029], ["O", "1a", 0.1456, 0.904, 0.1723], ["O", "1a", 0.1682, 0.4164, 0.1891], ["O", "1a", 0.1678, 0.4046, 0.6833], ["O", "1a", 0.1694, 0.9242, 0.6612], ["O", "1a", 0.3206, 0.089, 0.843], ["O", "1a", 0.3272, 0.0814, 0.3427], ["O", "1a", 0.338, 0.5754, 0.8327], ["O", "1a", 0.3429, 0.5828, 0.3256], ["O", "1a", 0.4944, 0.7577, 0.0202], ["O", "1a", 0.504, 0.2407, 0.9958], ["O", "1a", 0.6619, 0.4175, 0.6837], ["O", "1a", 0.6679, 0.4205, 0.1813], ["O", "1a", 0.6804, 0.9111, 0.6662], ["O", "1a", 0.6897, 0.9046, 0.1726], ["O", "1a", 0.8415, 0.0676, 0.3468], ["O", "1a", 0.8399, 0.5764, 0.8219], ["O", "1a", 0.8477, 0.5951, 0.326], ["O", "1a", 0.9982, 0.7589, 0.5003], ["O", "1a", 1.0001, 0.7455, 0.0138], ["N", "1a", 0.4823, 0.2355, 0.5063], ["N", "1a", 0.5239, 0.7585, 0.506], ["N", "1a", 0.8615, 0.0944, 0.8359]], "relaxed_in": "r²SCAN", "starting_structure": "a calculated one from the Materials Project"}, "values": {"host_band_gap_eV": 5.87, "stable_charges": [0, -1], "further_charges_may_be_stable": true, "transition_levels": [{"charges": "0/-1", "above_valence_band_eV": 1.0, "below_conduction_band_eV": 4.87}]}, "ground_state": {"method": "r²SCAN", "program": "our DFT code", "energy_above_hull_meV_per_atom": 52, "magnetic_order": "none"}, "notes_on_the_results": {"notes": ["VASP then ran HSE06 on two of the defect's structures and on the perfect cell, with the atoms held. Those are the states that were stable in r²SCAN or might become so, and the hybrid hasn't tested any other charge. The valence-band top is the perfect cell's highest level, moved by r²SCAN's step from its k-point to the true top, and the gap of 5.9 eV is HSE06's by our DFT code.", "As the Fermi level rises through the gap, the defect's charge goes from 0 to −1. (0/−1) lies 1.00 eV above the valence-band top and 4.87 eV below the conduction-band bottom. No positive state was found to be stable in the gap (but no starting structure put a second hole into the first one's distortion).", "Counting from the valence-band top, the study from r²SCAN's energies, in the same gap, has (0/−1) at 1.66 eV. That study's energy at a charge of 0 isn't plain r²SCAN's, whose self-interaction tends to spread a carrier. The trapped hole's energy is taken from its orbital, as calculated in the same structure without that carrier.", "At a charge of −1, it has 4 Al at 1.81 to 1.91 Å, where O had 4 Al at 1.84 to 2.00 Å. At a charge of 0, with one unpaired electron and 64% of the atoms' spin on one N, it has 4 Al at 1.82 to 1.91 Å, where O had 4 Al at 1.84 to 2.00 Å.", "With self-interaction taken out, the study in r²SCAN traps a hole 1.66 eV from the valence-band top, at a charge of 0. Methods can differ by half an eV or more on such a carrier, even on one structure.", "At a charge of +2, r²SCAN's own state would be stable. It is left out, since this method can't put a further hole's energy on the same footing as the trapped first one's, so the defect may well turn positive.", "HSE06 often makes so wide a gap too narrow, by a few tenths of an eV or, in the widest, by over 2 eV, so levels may lie further from one edge or both than is given, and one just inside the true gap may be missed."]}, "run_times": {"this_property": ["Our DFT code, r²SCAN single point (41 atoms, 36 k-points): 31 s on 4 vCPUs (Intel Xeon 6975P-C).", "Our DFT code, HSE06 single point with band energies (41 atoms, 16 k-points, bands at 2 k-points): 3.2 min on 16 vCPUs (AMD EPYC).", "Our DFT code, r²SCAN single point with band energies (41 atoms, 54 k-points, bands at 4 k-points): 38 s on 4 vCPUs (AMD EPYC 9R45).", "Our DFT code, r²SCAN DFPT Γ-point phonons, permittivity and Born charges with their ground state (41 atoms, 36 k-points, further k-points of its own for the field's response): 2.4 min on 16 vCPUs (AMD EPYC).", "pydefect, finite-size charge corrections, 26 runs: 2 to 4 s each on 4 vCPUs, summing to 60 s.", "Its runs, timed or not, include those on the perfect crystal, and the semilocal search for the defect's structures."]}}